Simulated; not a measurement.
{"formula": "KCu4AsS4", "space_group": "P2_1", "property": "relaxed structure and ground state", "method": {"name": "PBE0", "program": "dft", "in_general": "The crystal is relaxed with density functional theory in a plane-wave PAW code, using PBE0, a hybrid functional with a quarter of exact exchange, with spin. DFT starts from a learned potential's guess (PET-MAD or PET-OMat) where that lies near the starting structure, and from the starting structure too where the guess goes far. A few collinear magnetic orders are tried wherever a moment survives, and the relaxation keeps the starting symmetry unless such an order lowers it. All this is at 0 K, for perfectly ordered crystals, without zero-point energy, spin–orbit coupling, a Hubbard U or long-range dispersion forces. Here r²SCAN relaxes each crystal first and searches its magnetic orders. PBE0 then relaxes it again on a coarser k-mesh, and its energy is corrected to the usual mesh by the change that r²SCAN shows between the two. In HSE06, where we tested it, that leaves an error of about 2 meV per atom in an insulator, and up to 20 in a metal. Where both functionals give a crystal no moments and a gap of over 0.15 eV, and r²SCAN shows that the coarser mesh displaces its structure, that is corrected in the same way.", "caveats": ["Here k is in the reciprocal axes of the conventional cell. PBE0 is meant for wide gaps. In our tests, those that it put under 5 eV were 0.5 eV too wide on average, though ZnO's and AgCl's were a little too narrow."]}, "values": {"volume_Å3_per_atom": 19.99, "density_g_per_cm3": 4.12, "formation_energy_eV_per_atom": -0.509, "band_gap_eV": 3.18, "least_direct_gap_eV": 3.2, "magnetic_order": "none"}, "structure": {"cell": {"a": 6.618, "b": 6.465, "c": 9.626, "beta": 103.9}, "sites": [["K", "2a", 0.1738, 0, 0.1357], ["Cu", "2a", 0.1351, 0.495, 0.3869], ["Cu", "2a", 0.2045, 0.1473, 0.5581], ["Cu", "2a", 0.4253, 0.1194, 0.8745], ["Cu", "2a", 0.4802, 0.8603, 0.5092], ["As", "2a", 0.2979, 0.6363, 0.7486], ["S", "2a", 0.039, 0.4501, 0.6013], ["S", "2a", 0.119, 0.902, 0.8079], ["S", "2a", 0.3382, 0.44, 0.9464], ["S", "2a", 0.4395, 0.6219, 0.3427]], "relaxed_in": "PBE0", "starting_structure": "a measured one from the Crystallography Open Database", "before_relaxation": {"space_group": "P2_1", "cell": {"a": 6.616, "b": 6.387, "c": 9.557, "beta": 103.38}, "sites": [["K", "2a", 0.1787, 0, 0.1367], ["Cu", "2a", 0.1379, 0.4965, 0.3891], ["Cu", "2a", 0.2065, 0.1414, 0.5634], ["Cu", "2a", 0.426, 0.1211, 0.8755], ["Cu", "2a", 0.4773, 0.8515, 0.5144], ["As", "2a", 0.2947, 0.6365, 0.7478], ["S", "2a", 0.035, 0.4436, 0.6034], ["S", "2a", 0.1169, 0.9042, 0.8069], ["S", "2a", 0.3341, 0.4398, 0.9491], ["S", "2a", 0.4385, 0.6191, 0.3415]]}}, "measured": ["Measured at an unlisted temperature: a = 6.616 Å, b = 6.387 Å, c = 9.557 Å and β = 103.38° (Yao et al., Journal of Solid State Chemistry, 2012; COD 1562758). The relaxed volume is 1.8% larger. In the measured cell, the relaxed fractional coordinates put every atom within 0.08 Å of its measured place."], "notes_on_the_results": {"notes": ["Relaxed KCu₄AsS₄: space group P2_1, 20 atoms in the primitive cell, 19.99 Å³ per atom, 4.12 g/cm³", "Neighbours: K has 7 S at 3.15 to 3.68 Å, 2 Cu at 3.42 and 3.64 Å and 2 As at 3.52 and 3.67 Å [2 more S at 4.31 to 4.42 Å]. Cu1 has 4 S (3 at 2.28 to 2.32 and 1 at 3.17 Å) and 3 Cu (1 at 2.62, 1 at 2.65 and 1 at 2.76 Å) [CuS₄, with angles of 85 to 130°; 1 more S at 3.72 Å]. Cu2 has 4 S (1 at 2.32, 2 at 2.33 and 1 at 3.04 Å) and 5 Cu at 2.62 to 3.05 Å. Cu3 has 4 S at 2.30 to 2.46 Å [CuS₄ tetrahedron, angles 103 to 115°]. Cu4 has 2 S at 2.19 Å (170° apart), 3 Cu (1 at 2.65, 1 at 2.71 and 1 at 2.72 Å) and 1 As at 3.19 Å [1 more As at 3.64 Å]. As has 3 S (1 at 2.24, 1 at 2.25 and 1 at 2.29 Å), 8 Cu at 3.19 to 3.67 Å and 1 K at 3.52 Å. S1 has 1 As at 2.29 Å, 4 Cu (2 at 2.32, 1 at 2.33 and 1 at 3.17 Å) and 1 K at 3.20 Å. S2 has 1 As at 2.24 Å, 3 Cu (1 at 2.28, 1 at 2.42 and 1 at 3.04 Å) and 2 K at 3.15 and 3.36 Å. S3 has 1 As at 2.25 Å, 2 Cu at 2.30 and 2.34 Å and 3 K (1 at 3.31, 1 at 3.53 and 1 at 3.68 Å). S4 has 5 Cu at 2.19 to 2.46 Å and 1 K at 3.37 Å.", "DFT ends in this structure both from the starting structure and from a learned potential's guess. Those two relaxations were in r²SCAN, from whose result PBE0 went on.", "Formation energy: −0.509 eV per atom, from bcc K (space group Im-3m), fcc Cu (space group Fm-3m), grey As (space group R-3m) and orthorhombic S₈ (space group Fddd).", "Magnetism: no moments.", "r²SCAN had relaxed the crystal to 19.36 Å³ per atom.", "Band gap (PBE0): 3.18 eV, indirect, from a point near k = (0.09, 0, −0.06) to the zone-boundary point k = (0, 0, 0.5). The least direct gap is 3.20 eV, at the zone-boundary point k = (0, 0, 0.5). On this structure r²SCAN's gap is 1.62 eV, and its least direct gap is 1.68 eV. Here k is in the reciprocal axes of the conventional cell. PBE0 is meant for wide gaps. In our tests, those that it put under 5 eV were 0.5 eV too wide on average, though ZnO's and AgCl's were a little too narrow."]}, "run_times": {"this_calculation": ["r²SCAN single point, 3 runs (20 atoms): from 18 s (12 k-points) to 46 s (24 k-points, spin-polarised) on 4 vCPUs (Intel Xeon), summing to 1.8 min.", "r²SCAN single point, 2 runs (20 atoms, 96 k-points): 12 to 57 s each on 16 vCPUs.", "r²SCAN relaxation, 2 runs (20 atoms): 12 s (18 k-points, 6 steps) and 37 s (24 k-points, 7 steps) on 16 vCPUs (Intel Xeon).", "PBE0 relaxation (20 atoms, 12 k-points, 8 steps): 1.9 min on 16 vCPUs (AMD EPYC).", "r²SCAN single point with band energies, 2 runs (20 atoms, 24 k-points): 18 s (bands at 31 k-points) and 31 s (bands at 84 k-points) on 16 vCPUs.", "r²SCAN single point with band energies (20 atoms, 24 k-points, bands at 10 k-points): 40 s on 4 vCPUs (Intel Xeon).", "PBE0 single point with band energies (20 atoms, 24 k-points, bands at 4 k-points): 92 s on 16 vCPUs (Intel Xeon).", "Together these used 1.8 vCPU-hours."]}}